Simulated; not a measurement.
{"formula": "LiZr2(AsO4)3", "space_group": "R-3c", "property": "phonon spectrum", "method": {"name": "harmonic phonons by finite displacements in r²SCAN", "program": "Our DFT code for the forces and phonopy 4.13 for the interpolation, with our own scripts for the force constants and sums", "known_error": "In our tests of r²SCAN, 11 of 136 crystals with a measured structure had an imaginary mode, and in 7 crystals whose lowest mode was at 20i to 73i cm⁻¹, VASP's lay within 9 cm⁻¹ of it."}, "notes": ["The force constants are from frozen waves at 4 distinct wavevectors, on a superlattice that is at least 18 Å across.", "The LO–TO splitting is from Born charges and ε∞ found by perturbation theory in our DFT code with r²SCAN.", "The optical frequencies at Γ are without the shift of the longitudinal modes.", "The zone's boundary is listed only where a wave doubles the cell.", "The dispersion's lines are in the reciprocal axes of the conventional cell, and run from Γ up to the wave that doubles the primitive cell. A point with * is interpolated, which is least sure for the lowest branches, and can make a real mode imaginary. At ζ = 0 the longitudinal modes have their shift for that direction. A mode with * that lies below the lowest calculated one may be the interpolation's own error. Only the lowest and the highest modes are listed, and … stands for the rest.", "A negative frequency is an imaginary one.", "Wavevectors q are in the reciprocal axes of the conventional cell.", "The remaining notes are on the crystal's structure and ground state.", "A real form can lie above another if it is made at high pressure or temperature. DFT can also misrank two forms, as r²SCAN puts rutile above anatase, and hcp Co above bcc.", "The gap in r²SCAN is typically 20 to 30% too narrow, by our tests."], "caution": "Some of these results are doubtful; see the notes after them.", "structure": {"cell": {"a": 9.205, "c": 22.167}, "sites": [["Li", "6b", 0, 0, 0], ["Zr", "12c", 0, 0, 0.1404], ["As", "18e", 0.2947, 0, 0.25], ["O", "36f", 0.0038, 0.1902, 0.3113], ["O", "36f", 0.0186, 0.1809, 0.9229]], "relaxed_in": "r²SCAN", "starting_structure": "a calculated one from the Materials Project"}, "values": {"has_imaginary_modes": true, "most_imaginary_frequency_cm-1": -93, "most_imaginary_at": "q = (0, 1/2, 1)", "highest_frequency_cm-1": 1035, "optical_frequencies_at_gamma_cm-1": [-90, -90, -72, -72, 70, 70, 70, 70, 87, 91, 91, 106, 112, 115, 118, 118, 122, 122, 130, 130, 151, 151, 169, 174, 177, 177, 191, 196, 196, 197, 203, 210, 210, 211, 231, 231, 232, 232, 241, 249, 258, 258, 267, 267, 272, 272, 288, 296, 296, 298, 298, 300, 307, 330, 338, 338, 342, 343, 343, 359, 359, 360, 360, 362, 381, 388, 388, 392, 392, 422, 422, 422, 422, 425, 447, 449, 471, 471, 502, 502, 527, 803, 803, 806, 806, 823, 823, 829, 829, 831, 843, 843, 845, 845, 846, 855, 923, 936, 936, 938, 938, 965, 994, 995, 1013], "highest_longitudinal_frequency_at_gamma_cm-1": 1035, "frequencies_at_zone_boundary_cm-1": {"q = (0, 1/2, 1)": [-93, -91, -88, -72, 50, 51, 56, 57, 69, 71, 79, 80, 80, 86, 88, 90, 91, 118, 126, 136, 140, 140, 145, 147, 157, 167, 168, 177, 177, 189, 189, 192, 206, 208, 215, 221, 222, 223, 234, 239, 242, 246, 249, 255, 257, 268, 270, 273, 275, 277, 279, 284, 300, 304, 306, 320, 323, 331, 337, 348, 350, 350, 353, 357, 365, 367, 371, 383, 394, 401, 401, 406, 413, 417, 420, 423, 426, 443, 466, 482, 489, 496, 509, 517, 803, 808, 809, 810, 820, 820, 828, 831, 840, 844, 845, 847, 848, 849, 912, 918, 936, 939, 943, 944, 982, 997, 1007, 1017], "q = (0, 0, 3/2)": [-91, -91, -91, -91, 58, 58, 58, 58, 65, 65, 85, 85, 85, 85, 100, 100, 111, 111, 131, 131, 131, 131, 156, 156, 171, 171, 174, 174, 174, 174, 191, 191, 191, 191, 216, 216, 228, 228, 228, 228, 241, 241, 264, 264, 264, 264, 272, 272, 280, 280, 280, 280, 308, 308, 308, 308, 322, 322, 343, 343, 350, 350, 350, 350, 366, 366, 389, 389, 397, 397, 397, 397, 423, 423, 423, 423, 433, 433, 483, 483, 483, 483, 528, 528, 806, 806, 806, 806, 823, 823, 823, 823, 844, 844, 844, 844, 847, 847, 921, 921, 938, 938, 938, 938, 976, 976, 1026, 1026], "q = (1/2, 0, 1/2)": [-87, -87, -83, -83, 39, 39, 66, 66, 68, 68, 78, 78, 84, 84, 110, 110, 126, 126, 132, 132, 146, 146, 149, 149, 161, 161, 167, 167, 170, 170, 176, 176, 192, 192, 208, 208, 228, 228, 229, 229, 247, 247, 249, 249, 257, 257, 273, 273, 284, 284, 295, 295, 305, 305, 315, 315, 333, 333, 341, 341, 352, 352, 357, 357, 369, 369, 373, 373, 391, 391, 409, 409, 417, 417, 422, 422, 434, 434, 476, 476, 488, 488, 510, 510, 808, 808, 811, 811, 818, 818, 831, 831, 842, 842, 843, 843, 851, 851, 916, 916, 938, 938, 948, 948, 996, 996, 1002, 1002]}, "dispersion_cm-1": {"(ζ, 0, 0)": {"ζ = 0": [-90, -90, -72, -54, 0, 0, 0, 70, 70, 70, 71, 87, 91, 91, 106, 112, 115, 118, 118, "…", 965, 987, 994, 995, 1013], "ζ = 3/4*": [-93, -91, -87, -81, 48, 54, 56, 59, 69, 72, 76, 80, 84, 91, 100, "…", 943, 977, 987, 1016, 1022], "ζ = 9/8*": [-94, -92, -87, -81, 43, 45, 57, 63, 68, 74, 78, 78, 95, 97, 98, "…", 940, 972, 986, 1019, 1029], "ζ = 3/2": [-93, -91, -88, -72, 50, 51, 56, 57, 69, 71, 79, 80, 80, 86, 88, "…", 944, 982, 997, 1007, 1017]}, "(ζ, ζ, 0)": {"ζ = 0": [-90, -90, -72, -54, 0, 0, 0, 70, 70, 70, 71, 87, 91, 91, 106, 112, 115, 118, 118, "…", 965, 987, 994, 995, 1013], "ζ = 1/3*": [-91, -89, -85, -77, 42, 45, 47, 50, 68, 72, 74, 76, 82, 94, 95, "…", 948, 990, 995, 1004, 1010], "ζ = 1/2": [-93, -91, -88, -72, 50, 51, 56, 57, 69, 71, 79, 80, 80, 86, 88, "…", 944, 982, 997, 1007, 1017]}, "(0, 0, ζ)": {"ζ = 0": [-90, -90, -72, -72, 0, 0, 0, 70, 70, 70, 70, 87, 91, 91, 112, 115, 116, 118, 122, 122, 130, 130, 130, 151, 151, "…", 938, 938, 965, 995, 1013, 1035], "ζ = 3/4*": [-93, -93, -80, -80, 31, 31, 47, 66, 66, 73, 73, 87, 91, 97, 106, 106, 106, 106, 112, 124, 141, 141, 147, "…", 938, 938, 968, 989, 1017, 1033], "ζ = 1*": [-94, -94, -84, -84, 41, 41, 57, 65, 65, 76, 76, 78, 94, 95, 99, 99, 110, 115, 115, 123, 140, 140, 152, "…", 938, 938, 970, 985, 1020, 1031], "ζ = 3/2": [-91, -91, -91, -91, 58, 58, 58, 58, 65, 65, 85, 85, 85, 85, 100, 100, 111, 111, 131, 131, 131, 131, 156, 156, 171, 171, 174, 174, 174, 174, 191, 191, 191, 191, 216, 216, 228, 228, 228, 228, 241, 241, 264, 264, 264, 264, "…", 847, 847, 921, 921, 938, 938, 938, 938, 976, 976, 1026, 1026]}}, "density_of_states": {"bin_width_cm-1": 100, "percent_of_modes": [10, 17, 18, 16, 11, 2, 0, 0, 13, 7, 2], "percent_imaginary": 3.7}, "mean_frequency_cm-1": null, "zero_point_energy_meV_per_atom": null, "vibrational_entropy_J_per_K_mol_atoms": null, "isochoric_heat_capacity_J_per_K_mol_atoms": null}, "ground_state": {"method": "r²SCAN", "program": "our DFT code", "energy_above_hull_meV_per_atom": 16, "magnetic_order": "none"}, "notes_on_the_results": {"notes": ["There are imaginary modes at 4 of the 4 wavevectors that were calculated. The lowest calculated mode is 93i cm⁻¹ at q = (0, 1/2, 1). It has 80% of its kinetic energy on Li and 15% on O, and moves the atoms mostly perpendicular to c. Li moves furthest. So the crystal would distort at 0 K, unless zero-point motion prevents it. Heat can make such a structure stable, which harmonic phonons can't show.", "The sums over the modes don't count as values, since they need every mode to be real. With every imaginary mode, which is 3.7% of all, taken as a real one of the same size, the sums over the zone give a mean frequency of 392 cm⁻¹, a zero-point energy of 73.0 meV per atom, and at 298 K an entropy of 20.8 and a heat capacity of 18.3 J/(K·mol of atoms). The lowest gap in the spectrum runs from 528 to 803 cm⁻¹.", "The remaining notes are on the crystal's structure and ground state.", "The crystal lies 16 meV per atom above another structure of this formula, one from the Materials Project in space group P2_1/c."]}, "run_times": {"this_property": ["Our DFT code, r²SCAN single point (36 atoms, 32 k-points): 23 s on 4 vCPUs (AMD EPYC).", "Our DFT code, r²SCAN single point, 85 runs: from 13 s (36 atoms, 32 k-points) to 36 s (72 atoms, 16 k-points) on 16 vCPUs, summing to 34 min.", "Our DFT code, r²SCAN DFPT permittivity and Born charges with their ground state (36 atoms, 16 k-points, further k-points of its own for the field's response): 23 s on 16 vCPUs (AMD EPYC).", "phonopy, phonon spectrum and thermal properties from given force constants (36 atoms): 7 s on 4 vCPUs (AMD EPYC).", "phonopy, phonon density of states from given force constants (36 atoms): 3 s on 4 vCPUs (AMD EPYC).", "phonopy, phonon dispersion from given force constants (36 atoms): 2 s on 4 vCPUs (AMD EPYC).", "Together these used 9.3 vCPU-hours."]}}